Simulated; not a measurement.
{"formula": "RhPdB", "space_group": "Fdd2", "property": "Bader charges", "method": {"name": "r²SCAN, with Bader's analysis of the density", "program": "our DFT code", "known_error": "In our tests on over 100 crystals, our DFT code's and VASP's mean charges of an element differed by 0.01 e in the median, and by about 0.3 e at most, in perchlorates, where our DFT code's match a calculation with all the electrons."}, "notes": ["A Bader charge is not an oxidation state: in a salt it's usually smaller, and in an alloy it also counts how the atoms share the space.", "Our own script averages the atoms' charges, and gives any maximum of the density on a bond between two like atoms of a non-metal or metalloid to those atoms.", "Electrons between the atoms, as in an electride, count as an atom's unless the density has a maximum there."], "structure": {"cell": {"a": 8.679, "b": 10.091, "c": 6.616}, "sites": [["Rh", "16b", 0.0231, 0.131, 0], ["Pd", "16b", 0.0809, 0.1177, 0.5752], ["B", "16b", 0.0551, 0.2307, 0.2733]], "relaxed_in": "r²SCAN", "starting_structure": "a calculated one, made by putting other elements into a structure from the Materials Project or the Crystallography Open Database and relaxing it with the learned potential PET-OMat"}, "values": {"mean_charges_e": {"Rh": -0.12, "Pd": -0.02, "B": 0.15}, "mean_basin_volumes_Å3": {"Rh": 14.3, "Pd": 15.1, "B": 6.8}}, "ground_state": {"method": "r²SCAN", "program": "our DFT code", "energy_above_hull_meV_per_atom": 0, "magnetic_order": "none"}, "run_times": {"this_property": ["Our DFT code, r²SCAN single point with Bader charges (12 atoms, 9×9×9 k-mesh): 22 s on 16 vCPUs (AMD EPYC)."]}}